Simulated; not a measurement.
{"material": "amorphous La₀.₉Ti₀.₁O₁.₅₅ on monolayer WSe₂", "family": "amorphous insulators on monolayer channels", "design": {"channel": "WSe2", "host": "La", "guest": "Ti", "share": 0.1, "nitrogen": 0}, "what": "one cell of amorphous La₀.₉Ti₀.₁O₁.₅₅", "formula": "La32Ti4O56", "method": "Quenched from the melt with the learned potential PET-MAD, which also gave the vibrations, and relaxed with its cell in r²SCAN (our DFT code). The gap with vibrations is from one snapshot, so its difference from the gap at rest is noisy. A gap is at Γ. It passes over one filled level for every 20 anions, and up to as many empty ones that are spread over fewer than ten atoms. The optical permittivity is from r²SCAN in VASP.", "check_against_measurements": {"summary": "This method failed its check, against 20 barriers for holes by photoemission on MoS₂ and WS₂ of one or more layers. A change of insulator was 1.31 eV off (root mean square), where 0.5 was allowed and predicting no change gives 1.28. The values were 1.0 eV off, and the worst, one each of TiO₂ and ZnO, 2.5 eV. Three changes of channel on silica were 0.95 eV off, against 0.57. Six conduction edges by internal photoemission were from 0.4 eV too low to 1.4 eV too high. These figures are from before hydrogen was tethered to the anions in the melt. The channel's gap, which the barrier for electrons subtracts, is unchecked, as are the density, the permittivity and the bonds.", "properties": {}}, "caveats": ["By our own rule, a cell is partly crystallised if its cations' strongest Bragg peak is over half a perfect crystal's. Glassy ones have 0.15 to 0.4 of it, and some lie between.", "The hybrid's gaps of these glasses can miss those of real films by about 2 eV either way. Silica's is 9.9 eV against a measured 8.9 (Afanas'ev and Stesmans, 2000)."], "quench_ps": 13.8, "partly_crystallised": true, "density_g_cm3": 6.184, "optical_permittivity_zz": 4.426, "gap_ev": {"r2scan": 3.895, "hse06": 4.895, "dielectric_dependent_pbe0": 5.43, "dielectric_dependent_pbe0_with_vibrations": 5.351}, "cations": {"La": {"anions_around": 6.719, "median_bond_angstrom": 2.478}, "Ti": {"anions_around": 5.25, "median_bond_angstrom": 1.901}}, "largest_force_left_ev_angstrom": 0.05, "structure_from_learned_potential": {"lattice_angstrom": [[11.405, 0.0, 0.0], [0.0, 11.405, 0.0], [0.0, 0.0, 11.405]], "sites_fractional": [["O", 0.8267, 0.6837, 0.5608], ["O", 0.4794, 0.7122, 0.487], ["Ti", 0.4502, 0.6493, 0.0861], ["La", 0.0207, 0.0388, 0.9146], ["O", 0.8556, 0.2331, 0.4692], ["La", 0.5421, 0.8033, 0.3233], ["La", 0.9582, 0.5475, 0.6498], ["La", 0.4519, 0.3562, 0.0283], ["O", 0.1844, 0.0411, 0.2957], ["O", 0.285, 0.8776, 0.5028], ["O", 0.4082, 0.7843, 0.9886], ["O", 0.5117, 0.4998, 0.1714], ["O", 0.759, 0.043, 0.3146], ["La", 0.2658, 0.6604, 0.4697], ["La", 0.732, 0.4358, 0.8555], ["O", 0.555, 0.5703, 0.9394], ["O", 0.4413, 0.1925, 0.2392], ["O", 0.8214, 0.512, 0.0315], ["O", 0.1036, 0.3567, 0.6161], ["La", 0.1403, 0.3733, 0.8444], ["La", 0.078, 0.3757, 0.37], ["O", 0.3376, 0.5603, 0.9804], ["O", 0.4504, 0.4538, 0.5258], ["Ti", 0.7919, 0.3922, 0.4372], ["O", 0.6688, 0.4944, 0.399], ["O", 0.2064, 0.9959, 0.0147], ["O", 0.92, 0.4898, 0.431], ["La", 0.3643, 0.0678, 0.3996], ["O", 0.6295, 0.0233, 0.094], ["O", 0.1392, 0.1663, 0.7595], ["La", 0.6325, 0.598, 0.5747], ["O", 0.977, 0.8956, 0.2423], ["O", 0.7586, 0.7427, 0.2835], ["O", 0.6374, 0.7924, 0.6959], ["O", 0.8248, 0.6208, 0.7939], ["La", 0.9809, 0.0678, 0.357], ["La", 0.1853, 0.8598, 0.2006], ["O", 0.086, 0.2452, 0.991], ["O", 0.5911, 0.729, 0.1181], ["O", 0.2895, 0.3697, 0.1496], ["La", 0.118, 0.9085, 0.6142], ["Ti", 0.1924, 0.2202, 0.5863], ["O", 0.0245, 0.4634, 0.1852], ["O", 0.2763, 0.9046, 0.7515], ["La", 0.7046, 0.0688, 0.5042], ["La", 0.5129, 0.3056, 0.6354], ["La", 0.2248, 0.7426, 0.8743], ["O", 0.9171, 0.9198, 0.5167], ["O", 0.8598, 0.0491, 0.7638], ["La", 0.9147, 0.3168, 0.0924], ["La", 0.4373, 0.982, 0.0617], ["La", 0.2135, 0.1826, 0.1411], ["O", 0.8681, 0.0941, 0.0335], ["La", 0.193, 0.5566, 0.1587], ["La", 0.4183, 0.3903, 0.3425], ["La", 0.9362, 0.7369, 0.3946], ["O", 0.3898, 0.664, 0.7462], ["O", 0.0878, 0.1134, 0.5379], ["La", 0.6086, 0.7757, 0.8973], ["O", 0.3814, 0.1725, 0.9916], ["La", 0.9393, 0.6658, 0.9564], ["La", 0.697, 0.1039, 0.9003], ["O", 0.3681, 0.687, 0.2164], ["La", 0.8419, 0.8341, 0.7033], ["La", 0.3227, 0.0883, 0.8203], ["La", 0.4497, 0.86, 0.6368], ["La", 0.7944, 0.9084, 0.1472], ["O", 0.6597, 0.285, 0.0132], ["O", 0.781, 0.3486, 0.2615], ["O", 0.1186, 0.7256, 0.0493], ["La", 0.9044, 0.2295, 0.6716], ["O", 0.133, 0.7068, 0.3204], ["O", 0.7965, 0.8342, 0.9483], ["La", 0.647, 0.1914, 0.2233], ["O", 0.9278, 0.365, 0.8184], ["O", 0.2529, 0.2577, 0.4381], ["O", 0.5228, 0.9795, 0.8502], ["O", 0.687, 0.2342, 0.7399], ["La", 0.7093, 0.5513, 0.2], ["O", 0.0295, 0.2266, 0.2404], ["O", 0.0867, 0.5725, 0.8354], ["O", 0.5669, 0.4838, 0.7367], ["O", 0.586, 0.2197, 0.4509], ["O", 0.3678, 0.3856, 0.8178], ["O", 0.0303, 0.8445, 0.8078], ["O", 0.3465, 0.1599, 0.6273], ["Ti", 0.4373, 0.5359, 0.8254], ["O", 0.0879, 0.7019, 0.5709], ["O", 0.5405, 0.959, 0.4745], ["O", 0.778, 0.4201, 0.6013], ["O", 0.2419, 0.4941, 0.3573], ["O", 0.4024, 0.9278, 0.2514]]}, "structure_after_r2scan": {"lattice_angstrom": [[11.186, 0.033, -0.145], [0.033, 11.42, -0.1], [-0.145, -0.1, 11.633]], "sites_fractional": [["O", 0.8256, 0.6837, 0.5635], ["O", 0.476, 0.7106, 0.4829], ["Ti", 0.4563, 0.6504, 0.0758], ["La", 0.0227, 0.036, 0.9191], ["O", 0.8556, 0.2342, 0.4669], ["La", 0.5375, 0.8002, 0.3221], ["La", 0.9575, 0.5467, 0.6534], ["La", 0.4517, 0.3588, 0.0257], ["O", 0.1869, 0.0444, 0.2997], ["O", 0.2804, 0.8769, 0.5065], ["O", 0.4156, 0.779, 0.9726], ["O", 0.5136, 0.5054, 0.1674], ["O", 0.7557, 0.0417, 0.3108], ["La", 0.2662, 0.6537, 0.482], ["La", 0.7305, 0.4335, 0.8585], ["O", 0.554, 0.5656, 0.9376], ["O", 0.4376, 0.2067, 0.2433], ["O", 0.8205, 0.5141, 0.0324], ["O", 0.0992, 0.3606, 0.6162], ["La", 0.1407, 0.371, 0.8517], ["La", 0.0799, 0.3821, 0.3682], ["O", 0.3352, 0.5592, 0.9732], ["O", 0.4465, 0.4573, 0.5298], ["Ti", 0.7883, 0.3897, 0.4362], ["O", 0.6557, 0.4864, 0.3952], ["O", 0.209, 0.9914, 0.0277], ["O", 0.9141, 0.4906, 0.4303], ["La", 0.3719, 0.0776, 0.403], ["O", 0.6288, 0.0228, 0.0893], ["O", 0.1426, 0.1736, 0.7587], ["La", 0.6294, 0.5955, 0.5754], ["O", 0.9761, 0.8952, 0.2503], ["O", 0.7563, 0.7409, 0.2894], ["O", 0.6349, 0.7871, 0.6942], ["O", 0.8155, 0.6216, 0.7962], ["La", 0.985, 0.0731, 0.3568], ["La", 0.1852, 0.8588, 0.21], ["O", 0.0846, 0.2392, 0.9912], ["O", 0.5982, 0.7319, 0.1115], ["O", 0.2843, 0.3718, 0.1314], ["La", 0.1194, 0.9143, 0.6162], ["Ti", 0.1917, 0.2245, 0.5886], ["O", 0.0237, 0.4667, 0.187], ["O", 0.2751, 0.9094, 0.7556], ["La", 0.7082, 0.0646, 0.4967], ["La", 0.5133, 0.306, 0.6348], ["La", 0.2213, 0.7414, 0.8719], ["O", 0.9094, 0.9245, 0.5187], ["O", 0.8629, 0.0501, 0.7667], ["La", 0.9141, 0.3132, 0.0951], ["La", 0.4345, 0.9682, 0.0553], ["La", 0.2196, 0.1812, 0.1433], ["O", 0.8718, 0.0892, 0.0371], ["La", 0.1972, 0.5593, 0.1593], ["La", 0.4344, 0.3982, 0.3454], ["La", 0.9362, 0.7401, 0.4021], ["O", 0.3771, 0.6562, 0.7394], ["O", 0.0851, 0.1151, 0.5409], ["La", 0.6171, 0.766, 0.8914], ["O", 0.3905, 0.1676, 0.9934], ["La", 0.9385, 0.6652, 0.9563], ["La", 0.6966, 0.1022, 0.9017], ["O", 0.3701, 0.6994, 0.1994], ["La", 0.8423, 0.8365, 0.7018], ["La", 0.3318, 0.0945, 0.8173], ["La", 0.4497, 0.8633, 0.6377], ["La", 0.7921, 0.904, 0.1491], ["O", 0.6668, 0.2841, 0.0159], ["O", 0.7787, 0.3449, 0.2615], ["O", 0.1193, 0.7272, 0.05], ["La", 0.9022, 0.2286, 0.6713], ["O", 0.1347, 0.7053, 0.3281], ["O", 0.8007, 0.8359, 0.951], ["La", 0.643, 0.1883, 0.216], ["O", 0.9278, 0.366, 0.8136], ["O", 0.2502, 0.2612, 0.4452], ["O", 0.5271, 0.9786, 0.8428], ["O", 0.684, 0.2376, 0.7464], ["La", 0.7162, 0.5494, 0.203], ["O", 0.0325, 0.2292, 0.2417], ["O", 0.0843, 0.5713, 0.8349], ["O", 0.565, 0.4866, 0.7366], ["O", 0.5738, 0.2143, 0.4541], ["O", 0.369, 0.3783, 0.8144], ["O", 0.0285, 0.8419, 0.8098], ["O", 0.3492, 0.1559, 0.6265], ["Ti", 0.4314, 0.5326, 0.8215], ["O", 0.0864, 0.7028, 0.5774], ["O", 0.5416, 0.9551, 0.4778], ["O", 0.7727, 0.4176, 0.5966], ["O", 0.2514, 0.4951, 0.352], ["O", 0.4104, 0.939, 0.2497]]}, "run_times": ["r²SCAN and HSE06 on the channel in our DFT code, 2 runs (3 to 12 atoms): 24 to 45 s each on 16 vCPUs (AMD EPYC, Intel Xeon).", "melt, quench and vibrations of the glass with PET-MAD, 6 runs (92 atoms): 1,781 to 1,910 s each on 4 vCPUs (AMD EPYC).", "r²SCAN relaxation of the glass in our DFT code, 6 runs (92 atoms): 167 to 620 s each on 16 vCPUs (AMD EPYC).", "levels of the glass in our DFT code, once with HSE06 and twice with dielectric-dependent PBE0, 6 runs (92 atoms): 241 to 458 s each on 16 vCPUs (AMD EPYC, Intel Xeon).", "melt and quench of the film with PET-MAD, 16 runs (119 atoms): 1,855 to 2,255 s each on 4 vCPUs (AMD EPYC).", "relaxation of the sheet on the film with PET-MAD and D3, 16 runs (155 atoms): 254 to 680 s each on 4 vCPUs (AMD EPYC).", "r²SCAN+rVV10 relaxation of the stack in our DFT code, 15 runs (155 atoms): 105 to 240 s each on 16 vCPUs (AMD EPYC, Intel Xeon).", "r²SCAN+rVV10 relaxation of the stack in our DFT code, with no result as it stopped with an error, 2 runs: 330 to 452 s each on 16 vCPUs (AMD EPYC)."]}